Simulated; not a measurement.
{"formula": "Li2NiO2", "space_group": "P-3m1", "property": "altermagnetism and spin splitting", "method": {"name": "r²SCAN+U (U = 2.4 eV on Ni)", "program": "dft", "known_error": "Its classing of a given order agreed with a second analysis for all 137 antiferromagnets in our tests, so it is as sure as the calculated order and structure."}, "notes": ["The remaining notes are on the crystal's structure and ground state.", "In our tests on oxides of divalent Mn or Ni, the gap in r²SCAN with a U was mostly too narrow, by up to 1.8 eV.", "r²SCAN+U can choose the wrong magnetic order, or give one to a crystal that really has none."], "values": {"is_altermagnet": false, "largest_spin_moment_within_a_sphere_μB": 1.69}, "structure": {"cell": {"a": 3.089, "c": 5.026}, "sites": [["Li", "2d", "1/3", "2/3", 0.3582], ["Ni", "1a", 0, 0, 0], ["O", "2d", "1/3", "2/3", 0.7652]], "relaxed_in": "r²SCAN+U (U = 2.4 eV on Ni)", "starting_structure": "a calculated one from the Materials Project"}, "ground_state": {"method": "r²SCAN+U", "program": "dft", "energy_above_hull_meV_per_atom": 0, "magnetic_order": "antiferromagnetic"}, "notes_on_the_results": {"notes": ["In the calculated order, spins are parallel out to 3.09 Å, and opposed in all of the Ni–Ni pairs at 5.03 Å and in none at 5.35 Å. The real crystal's pattern can be another.", "It isn't an altermagnet, since a translation takes one spin's atoms to the other's, which makes the two spins' bands the same at every k-point. None of the orders that were searched is one."]}}